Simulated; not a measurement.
{"formula": "Sc6GeAs2S3", "space_group": "C2/m", "property": "relaxed structure and formation energy", "method": {"name": "r²SCAN", "program": "dft", "known_error": "On compounds other than oxides and halides in our tests, it missed measured formation enthalpies by 0.06 eV per atom and volumes by 1.6% on average. Its competing phases and elements may have used any of our builds. Put on one zero, their energies agreed within 0.13 meV per atom in nine of ten, but about one magnetic run in fifty ended in another state."}, "notes": ["A learned potential took the relaxation's first steps, and DFT finished it. No distortion of lower symmetry was looked for, except any that an order of spins or orbitals brings, so the crystal may be unstable against one.", "The hull is built from a list of measured and predicted phases of these elements, in the same method. Most of those were relaxed by a learned potential and then loosely by DFT, which in a few left the potential's cell as it was.", "In our tests the cohesive energies of 22 transition metals missed by 0.4 eV per atom on average, and a compound carries its elements' errors in proportion.", "The states at the Fermi level are averaged over about 0.1 eV.", "A label such as Sc1 counts that element's sites, in the structure's order.", "The formation energy is relative to hcp Sc (ferromagnetic in r²SCAN, unlike the real metal; the moments lower that metal by about 40 meV per Sc atom), diamond Ge, black As (not its usual form) and orthorhombic S₈.", "Our list of phases has no other structure of this formula, so none was compared."], "structure": {"cell": {"a": 16.535, "b": 3.787, "c": 7.585, "beta": 103.34}, "sites": [["Sc", "4i", 0.1652, 0, 0.0815], ["Sc", "4i", 0.1668, 0, 0.5832], ["Sc", "4i", 0.4992, 0, 0.2477], ["Ge", "2a", 0, 0, 0], ["As", "4i", 0.3332, 0, 0.6664], ["S", "2c", 0, 0, 0.5], ["S", "4i", 0.3324, 0, 0.1674]], "relaxed_in": "r²SCAN", "before_relaxation": {"source": "a calculated one from the Alexandria database", "space_group": "C2/m", "cell": {"a": 16.558, "b": 3.794, "c": 7.602, "beta": 103.38}, "sites": [["Sc", "4i", 0.1659, 0, 0.0803], ["Sc", "4i", 0.1665, 0, 0.584], ["Sc", "4i", 0.4987, 0, 0.2495], ["Ge", "2a", 0, 0, 0], ["As", "4i", 0.3334, 0, 0.6668], ["S", "2c", 0, 0, 0.5], ["S", "4i", 0.3324, 0, 0.1675]]}}, "values": {"formation_energy_eV_per_atom": -1.767, "energy_above_hull_meV_per_atom": 12, "cohesive_energy_eV_per_atom": 5.32, "band_gap_eV": 0.0, "states_at_fermi_level_per_eV_per_atom": 0.29, "unenhanced_sommerfeld_coefficient_mJ_per_K2_per_mol_of_atoms": 0.68, "density_g_per_cm3": 4.23, "volume_Å3_per_atom": 19.26, "magnetic_order": "none", "dimensions_of_bonding": 3, "is_polar": false, "nearest_neighbours_Å": {"Sc–Ge": 2.66, "Sc–S": 2.67, "Sc–As": 2.68}, "neighbours": {"Sc1": "1 Ge at 2.66 Å, 3 S (2 at 2.68 and 1 at 2.69 Å) and 2 As at 2.69 Å", "Sc2": "3 S (2 at 2.67 and 1 at 2.68 Å) and 3 As at 2.68 Å [ScS₃As₃ octahedron]", "Sc3": "2 Ge at 2.67 Å, 3 S (1 at 2.68 and 2 at 2.69 Å) and 1 As at 2.70 Å", "Ge": "6 Sc (2 at 2.66 and 4 at 2.67 Å) [octahedron]", "As": "6 Sc (3 at 2.68, 2 at 2.69 and 1 at 2.70 Å)", "S1 and S2": "6 Sc at 2.67 to 2.69 Å"}, "shortest_distances_of_other_pairs_Å": {"Sc–Sc": 3.75, "Ge–Ge": 3.79}, "lowest_mixture_of_other_formulas": [{"formula": "Sc3As2S", "space_group": "Immm", "share_of_atoms": 0.5, "formation_energy_eV_per_atom": -1.797, "structure_is_from": "OQMD"}, {"formula": "Sc3GeS2", "space_group": "Immm", "share_of_atoms": 0.5, "formation_energy_eV_per_atom": -1.76, "structure_is_from": "Alexandria"}], "energy_above_that_mixture_meV_per_atom": 12}, "notes_on_the_results": {"notes": ["Through its 2 As and 3 S, Sc1 shares edges with 8 Sc, and corners with 9 Sc (Sc–S/As–Sc 89 to 179°). Through its 3 As and 3 S, Sc2 shares edges with 12 Sc, and corners with 6 Sc (Sc–S/As–Sc 179 to 180°). Through its 1 As and 3 S, Sc3 shares edges with 5 Sc, and corners with 10 Sc (Sc–S/As–Sc 89 to 180°). That count leaves out Ge.", "No lower state came from starting with parallel spins."]}, "run_times": {"relaxation_and_ground_state": ["The learned potential PET-MAD, first guess at the structure, which DFT may not use (12 atoms): 11 s on 4 vCPUs (Intel Xeon).", "r²SCAN single point, 2 runs (12 atoms): 14 s (36 k-points, spin-polarised) and 14 s (135 k-points, light settings) on 4 vCPUs (AMD EPYC).", "r²SCAN single point, 3 runs (12 atoms): from 7 s (135 k-points, spin-polarised, light settings) to 10 s (450 k-points) on 16 vCPUs (AMD EPYC), summing to 27 s.", "r²SCAN relaxation (12 atoms, 200 k-points, 5 steps): 14 s on 16 vCPUs (AMD EPYC).", "r²SCAN single point with band energies (12 atoms, 240 k-points, bands at 282 k-points): 14 s on 16 vCPUs (AMD EPYC).", "Together these used 17 vCPU-minutes."]}}